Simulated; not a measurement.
{"formula": "NbAl3", "space_group": "I4/mmm", "property": "relaxed structure and ground state", "method": {"name": "BEEF-vdW", "program": "VASP 6.6.1", "in_general": "The crystal is relaxed with density functional theory in VASP, a plane-wave PAW code, using BEEF-vdW, a nonlocal van der Waals functional that was trained on molecules, solids and surfaces, with spin. DFT starts from a learned potential's guess (PET-MAD or PET-OMat) where that lies near the starting structure, and from the starting structure too where the guess goes far. A few collinear magnetic orders are tried wherever a moment survives, and the relaxation keeps the starting symmetry unless such an order lowers it. All this is at 0 K, for perfectly ordered crystals, without zero-point energy, spin–orbit coupling or a Hubbard U. VASP gives the energies, forces and stresses, and our own optimiser moves the atoms and the cell, with the stress corrected for the finite cutoff."}, "values": {"volume_Å3_per_atom": 15.98, "density_g_per_cm3": 4.52, "formation_energy_eV_per_atom": -0.436, "band_gap_eV": 0.0, "magnetic_order": "none"}, "structure": {"cell": {"a": 3.85, "c": 8.624}, "sites": [["Nb", "2a", 0, 0, 0], ["Al", "2b", 0, 0, 0.5], ["Al", "4d", 0, 0.5, 0.25]], "relaxed_in": "BEEF-vdW", "starting_structure": "a calculated one from the Materials Project", "before_relaxation": {"space_group": "I4/mmm", "cell": {"a": 3.834, "c": 8.585}, "sites": [["Nb", "2a", 0, 0, 0], ["Al", "2b", 0, 0, 0.5], ["Al", "4d", 0, 0.5, 0.25]]}}, "notes_on_the_results": {"notes": ["Relaxed NbAl₃: space group I4/mmm, 4 atoms in the primitive cell, 15.98 Å³ per atom, 4.52 g/cm³", "Neighbours: Nb has 12 Al (4 at 2.72 and 8 at 2.89 Å) [cuboctahedron]. Al1 has 4 Nb at 2.72 Å and 8 Al at 2.89 Å [cuboctahedron]. Al2 has 8 Al (4 at 2.72 and 4 at 2.89 Å) and 4 Nb at 2.89 Å [cuboctahedron]. The shortest Nb–Nb distance is 3.85 Å.", "Formation energy: −0.436 eV per atom, from bcc Nb (space group Im-3m) and fcc Al (space group Fm-3m).", "Magnetism: no moments survive from a start with parallel spins.", "Band gap (BEEF-vdW): none, as the valence and conduction bands overlap, by at least 0.30 eV. The density of states at the Fermi level, averaged over about 0.1 eV, is 0.15 per eV per atom."]}, "run_times": {"this_calculation": ["VASP, BEEF-vdW single point (4 atoms, 75 k-points, spin-polarised, light settings): 39 s on 16 vCPUs (AMD EPYC).", "The learned potential PET-OMat, finite-difference Hessian to precondition DFT's relaxation, 2 runs (4 atoms): 10 s each on 4 vCPUs (AMD EPYC).", "VASP, BEEF-vdW relaxation, 2 runs (4 atoms, 3 steps): 34 s (288 k-points) and 1.9 min (2,025 k-points) on 16 vCPUs (AMD EPYC).", "VASP, BEEF-vdW single point with band energies (4 atoms, 800 k-points, bands at 737 k-points): 70 s on 16 vCPUs (AMD EPYC).", "Together these used 70 vCPU-minutes."]}}